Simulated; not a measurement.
{"formula": "CoIrGe", "space_group": "Pnma", "property": "Mössbauer parameters", "of": {"nucleus": "193Ir"}, "method": {"name": "r²SCAN", "program": "dft", "known_error": "These runs use the DFT code's usual PAW data, as the ground state did."}, "notes": ["The hyperfine field rests on the calculated magnetic order, leaves out its orbital and dipolar parts, which can be as large, and isn't given as a value. It has hardly been tested at this nucleus, and may be several times off.", "Spin–orbit coupling is left out, which can move the gradients at and beside Ir. In our tests it moved some heavy elements' by next to nothing, and Bi's in Bi₂Se₃ by over half.", "The gradients are those of the magnetic state, whose order, uneven filling of the orbitals or slight distortion can give a site a gradient or an asymmetry that the structure's symmetry forbids.", "The remaining notes are on the crystal's structure and ground state.", "r²SCAN puts the magnetic metals Cr, Fe and Co too low in energy beside many of their compounds, so one that has been made can seem unstable, most of all where that element is among its competing phases.", "r²SCAN can give a metal moments that are too large, or that the real one lacks, and can choose the wrong order."], "caution": "The crystal's structure or ground state is in some doubt; see the notes after the results.", "values": {"sites": {"Ir": {"isomer_shift_mm_per_s": -0.39, "quadrupole_splitting_mm_per_s": 1.17, "Vzz_1e21_V_per_m2": 7.57, "asymmetry": 0.09, "Vzz_axis": "towards a neighbouring Ge", "contact_hyperfine_field_T": null}}}, "structure": {"cell": {"a": 5.148, "b": 3.987, "c": 7.68}, "sites": [["Co", "4c", 0.0352, 0.25, 0.2268], ["Ir", "4c", 0.1865, 0.25, 0.5589], ["Ge", "4c", 0.1877, 0.25, 0.8876]], "relaxed_in": "r²SCAN", "starting_structure": "a calculated one from the Alexandria database"}, "ground_state": {"method": "r²SCAN", "program": "dft", "energy_above_hull_meV_per_atom": 119, "magnetic_order": "ferromagnetic", "kind_of_order_is_decided_in_this_method": false}, "notes_on_the_results": {"notes": ["The parameters are for atoms at rest. Velocities are for the γ ray of 73 keV. The splitting has the sign of eQVzz, for the ground level's tabulated quadrupole moment Q of +751 mb (Stone, IAEA, INDC(NDS)-0833, 2021).", "At Ir the calculation gives a contact hyperfine field of −60.2 T, counted as positive along the crystal's net spin moment.", "By Löwdin's projections in the DFT code, Ir's d orbitals hold 8.16 electrons, and dxy + dx²−y² − (dxz + dyz)/2 − dz² is 0.00, with z along the axis of Vzz. These counts move charge from anions to cations, so they compare only between sites with like neighbours, and to about 0.03 electron. A positive imbalance makes Vzz more positive, but uneven p orbitals, which aren't counted, often outweigh it.", "The isomer shift is against Ir metal, from the density at the nucleus by a straight line that is fitted to the measured shifts of 7 sites. So few sites make the known error itself unsure, and five of them are complex ions, which we calculated in salts of our own choice.", "The remaining notes are on the crystal's structure and ground state.", "The magnetic order is undecided, since the lowest states are too close to rank with confidence."]}, "run_times": {"this_property": ["r²SCAN single point with electric field gradients (12 atoms, 1,188 k-points, spin-polarised): 2.0 min on 16 vCPUs (Intel Xeon).", "r²SCAN single point with electric field gradients on a coarser k-mesh as a check (12 atoms, 560 k-points, spin-polarised): 78 s on 4 vCPUs (Intel Xeon).", "r²SCAN single point (12 atoms, 560 k-points, spin-polarised): 80 s on 16 vCPUs (Intel Xeon).", "Together these used 59 vCPU-minutes."]}}